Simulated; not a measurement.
{"formula": "LaMgNiSn2", "space_group": "P4/nmm", "property": "relaxed structure and formation energy", "method": {"name": "r²SCAN", "program": "dft", "known_error": "On alloys and other crystals with few anions or none in our tests, it missed measured formation enthalpies by 0.05 eV per atom and volumes by 1.5% on average. Its competing phases and elements may have used one too. Put on one zero, their energies agreed within 0.13 meV per atom in nine of ten, but about one magnetic run in fifty ended in another state."}, "notes": ["A learned potential took the relaxation's first steps, and DFT finished it. No distortion of lower symmetry was looked for, except any that an order of spins or orbitals brings, so the crystal may be unstable against one.", "The values with spin–orbit coupling rest on a further run, with no atom moved. All the others leave it out.", "The hull is built from a list of measured and predicted phases of these elements, in the same method. Most of those were relaxed by a learned potential and then loosely by DFT, which in a few left the potential's cell as it was.", "In our tests the cohesive energies of 22 transition metals missed by 0.4 eV per atom on average, and a compound carries its elements' errors in proportion.", "The states at the Fermi level are averaged over about 0.1 eV.", "A label such as Sn1 counts that element's sites, in the structure's order.", "Our list of phases has no other structure of this formula, so none was compared.", "r²SCAN puts grey tin, the reference for Sn, about 0.1 eV per atom too far below white tin, the metal (against the real difference in Mehl et al., arXiv:2010.07168). So a metal's formation energy can be about 0.1 eV too high for each Sn atom, as our fit to measured intermetallics also finds, with a wide scatter. That changes its energy above the hull only where elemental Sn is a competing phase."], "structure": {"origin_choice": 2, "cell": {"a": 4.548, "c": 11.197}, "sites": [["La", "2c", 0.25, 0.25, 0.2751], ["Mg", "2a", 0.75, 0.25, 0], ["Ni", "2c", 0.25, 0.25, 0.6103], ["Sn", "2b", 0.75, 0.25, 0.5], ["Sn", "2c", 0.25, 0.25, 0.8355]], "relaxed_in": "r²SCAN", "before_relaxation": {"source": "a guess, made by putting other elements into another crystal's structure, and relaxing or resizing it with learned potentials", "space_group": "P4/nmm", "origin_choice": 2, "cell": {"a": 4.525, "c": 11.261}, "sites": [["La", "2c", 0.25, 0.25, 0.2749], ["Mg", "2a", 0.75, 0.25, 0], ["Ni", "2c", 0.25, 0.25, 0.6129], ["Sn", "2b", 0.75, 0.25, 0.5], ["Sn", "2c", 0.25, 0.25, 0.8365]]}}, "values": {"formation_energy_eV_per_atom": -0.628, "energy_above_hull_meV_per_atom": 0, "cohesive_energy_eV_per_atom": 3.99, "band_gap_eV": 0.0, "states_at_fermi_level_per_eV_per_atom": 0.37, "unenhanced_sommerfeld_coefficient_mJ_per_K2_per_mol_of_atoms": 0.88, "density_g_per_cm3": 6.59, "volume_Å3_per_atom": 23.16, "magnetic_order": "none", "formation_energy_with_spin_orbit_eV_per_atom": -0.63, "band_gap_with_spin_orbit_eV": 0.0, "states_at_fermi_level_with_spin_orbit_per_eV_per_atom": 0.37, "dimensions_of_bonding": 3, "is_polar": false, "nearest_neighbours_Å": {"Ni–Sn": 2.52, "Mg–Sn": 2.93, "La–Sn": 3.39}, "neighbours": {"La": "8 Sn (4 at 3.39 and 4 at 3.45 Å), 5 Ni (4 at 3.46 and 1 at 3.75 Å) and 4 Mg at 3.83 Å", "Mg": "4 Sn at 2.93 Å, 4 Mg at 3.22 Å and 4 La at 3.83 Å", "Ni": "5 Sn (1 at 2.52 and 4 at 2.59 Å) and 4 La at 3.46 Å", "Sn1": "4 Ni at 2.59 Å, 4 Sn at 3.22 Å and 4 La at 3.39 Å", "Sn2": "1 Ni at 2.52 Å, 4 Mg at 2.93 Å and 4 La at 3.45 Å"}, "lowest_mixture_of_other_formulas": [{"formula": "La4Mg5Sn6", "space_group": "Cmc2_1", "share_of_atoms": 0.4, "formation_energy_eV_per_atom": -0.69, "structure_is_from": "Alexandria"}, {"formula": "LaNiSn2", "space_group": "Cmcm", "share_of_atoms": 0.373, "formation_energy_eV_per_atom": -0.698, "structure_is_from": "the Materials Project"}, {"formula": "Mg2Ni3Sn2", "space_group": "R3m", "share_of_atoms": 0.187, "formation_energy_eV_per_atom": -0.277, "structure_is_from": "OQMD"}, {"formula": "MgNi2", "space_group": "P6_3/mmc", "share_of_atoms": 0.04, "formation_energy_eV_per_atom": -0.167, "structure_is_from": "the Materials Project"}], "energy_above_that_mixture_meV_per_atom": -33}, "notes_on_the_results": {"notes": ["The formation energy is relative to double hcp La, hcp Mg, ferromagnetic fcc Ni and grey Sn.", "The relaxed crystal is itself among the listed phases, one built by analogy with a form of LaNiRhSn₂.", "No lower state came from starting with parallel or opposed spins."]}, "run_times": {"relaxation_and_ground_state": ["The learned potential PET-OMat, first guess at the structure, which DFT may not use (10 atoms): 7 s on 4 vCPUs (Intel Xeon).", "r²SCAN single point, 9 runs: from 15 s (10 atoms, 36 k-points, spin-polarised) to 50 s (10 atoms, 384 k-points) on 4 vCPUs (AMD EPYC), summing to 4.5 min.", "r²SCAN single point, 2 runs (20 atoms, 64 k-points, spin-polarised, light settings): 13 to 14 s each on 16 vCPUs (AMD EPYC).", "r²SCAN relaxation (10 atoms, 192 k-points, 5 steps): 11 s on 16 vCPUs (AMD EPYC).", "r²SCAN single point with band energies (10 atoms, 196 k-points, bands at 111 k-points): 11 s on 16 vCPUs (AMD EPYC).", "r²SCAN single point with density of states (10 atoms, 147 k-points, 1,176-point k-mesh for the density of states): 12 s on 16 vCPUs (AMD EPYC).", "r²SCAN+SOC single point with density of states (10 atoms, 147 k-points, 1,176-point k-mesh for the density of states): 31 s on 16 vCPUs (AMD EPYC).", "Together these used 43 vCPU-minutes."]}}